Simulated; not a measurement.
{"formula": "CaAg3", "space_group": "P6_3/mmc", "property": "plasma frequency and Fermi velocity", "method": {"name": "r²SCAN", "program": "The DFT code and BoltzTraP2 26.3.1", "known_error": "In our tests on 28 metals, its plasma frequencies missed the measured ones by 13% in the median and were mostly too high, most of all in the magnets Fe and FeSn, at 1.7 and 2.6 times the measured."}, "notes": ["BoltzTraP2 interpolated the bands from 11780 irreducible k-points. The sums over the Fermi surface are at 300 K, without spin–orbit coupling. The plasma frequency is Drude's, unscreened. All electrons are taken to have one mean free path λ, which isn't calculated. Correlations that make electrons heavier are left out."], "caution": "The crystal's structure or ground state is in some doubt; see the notes after the results.", "structure": {"cell": {"a": 6.277, "c": 4.877}, "sites": [["Ca", "2c", "1/3", "2/3", 0.25], ["Ag", "6h", 0.8459, 0.6918, 0.25]], "relaxed_in": "r²SCAN", "starting_structure": "a calculated one from the Alexandria database"}, "values": {"plasma_frequency_eV": 6.07, "rms_fermi_velocity_1e5_m_per_s": 8.96, "resistivity_times_mean_free_path_1e-16_ohm_m2": 12.3, "lowest_plasma_frequency_eV": 5.88, "highest_plasma_frequency_eV": 6.43, "resistivity_times_mean_free_path_along_best_axis_1e-16_ohm_m2": 10.9, "resistivity_times_mean_free_path_along_worst_axis_1e-16_ohm_m2": 13.1}, "ground_state": {"method": "r²SCAN", "program": "dft", "energy_above_hull_meV_per_atom": 60, "magnetic_order": "none"}, "notes_on_the_results": {"notes": ["The plasma frequency is 5.88 eV in the ab plane and 6.43 along c, with a root mean square of 6.07. On their own k-mesh, these sums have 0.37 states per eV and atom at the Fermi level.", "The resistivity times λ is 13.1 × 10⁻¹⁶ Ω m² in the ab plane and 10.9 along c, with a harmonic mean of 12.3.", "The remaining notes are on the crystal's structure and ground state.", "Another structure of this formula, one from Alexandria in space group R-3m, lies 44 meV per atom below the crystal."]}, "run_times": {"this_property": ["r²SCAN single point with band energies, 2 runs (8 atoms, 392 k-points): 28 s (bands at 60 k-points) and 32 s (bands at 128 k-points) on 4 vCPUs (Intel Xeon).", "r²SCAN single point with band energies, 26 runs (8 atoms, 392 k-points): from 9 s (bands at 270 k-points) to 67 s (bands at 1,071 k-points) on 16 vCPUs, summing to 12 min.", "BoltzTraP2, band interpolation and Boltzmann transport, 5 runs (8 atoms, 6 bands): from 14 s (60 irreducible k-points) to 31 s (1,615 irreducible k-points) on 4 vCPUs (Intel Xeon), summing to 90 s.", "BoltzTraP2, band interpolation and Boltzmann transport, 2 runs (8 atoms, 6 bands): 2.4 min (4,347 irreducible k-points) and 17 min (11,780 irreducible k-points) on 32 vCPUs.", "Together these used 14 vCPU-hours."]}}